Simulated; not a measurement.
{"formula": "BaPaNbO6", "space_group": "P-31c", "property": "effective masses", "method": {"name": "r²SCAN without spin–orbit coupling or phonons, as the bare bands' conductivity masses, averaged over each edge's carriers at 300 K", "program": "The DFT code and BoltzTraP2 26.3.1"}, "notes": ["A carrier's mass is the harmonic mean over directions.", "The distance to the next band is the least at one k-point, among the states within 0.1 eV of the edge.", "In reality an actinide's 5f bands are much changed by spin–orbit coupling and by correlation, which are left out, so the figures for any edge that is made of them are only a rough guide.", "Coordinates of k are in the reciprocal axes of the conventional cell.", "The remaining notes are on the crystal's structure and ground state.", "Few compounds of Pa have been made, so a missing competing phase is likelier than usual.", "Where empty 5f levels set the gap, that in r²SCAN can be far narrower than a hybrid functional's, and we haven't tested it against measurement.", "With spin–orbit coupling a gap in r²SCAN is usually too narrow, so it needn't be nearer the real one than the gap without."], "caution": "Some of these results are doubtful; see the notes after them.", "values": {"electron_mass_mₑ": 7.9, "electron_masses_by_direction_mₑ": {"in the ab plane": 5.7, "along c": 34}, "electron_density_of_states_mass_mₑ": 14, "effective_density_of_conduction_states_at_300_K_per_cm3": 1.4e+21, "conduction_bottom_at": "M", "distance_to_the_next_conduction_band_eV": 0.0, "hole_mass_mₑ": 2.6, "hole_masses_by_direction_mₑ": {"in the ab plane": 2.1, "along c": 5.2}, "hole_density_of_states_mass_mₑ": 5.0, "effective_density_of_valence_states_at_300_K_per_cm3": 2.8e+20, "valence_top_at": "near k = (0.66, −0.33, 0.14)", "distance_to_the_next_valence_band_eV": 0.0}, "structure": {"cell": {"a": 5.679, "c": 11.046}, "sites": [["Ba", "2b", 0, 0, 0], ["Pa", "2c", "1/3", "2/3", 0.25], ["Nb", "2d", "2/3", "1/3", 0.25], ["O", "12i", 0.0225, 0.3943, 0.6501]], "relaxed_in": "r²SCAN", "starting_structure": "a calculated one from the Alexandria database"}, "ground_state": {"method": "r²SCAN", "program": "dft", "energy_above_hull_meV_per_atom": 53, "magnetic_order": "none"}, "notes_on_the_results": {"on_the_method": {"known_error": "We have no test on bands as narrow as its electrons', whose masses depend strongly on the functional, and whose real carriers often hop as small polarons."}}, "run_times": {"this_property": ["r²SCAN single point with band energies, 2 runs (18 atoms, 32 k-points): 13 s (bands at 1 k-point) and 17 s (bands at 35 k-points) on 4 vCPUs (Intel Xeon).", "r²SCAN single point with band energies, 4 runs (18 atoms, 32 k-points): from 10 s (bands at 213 k-points) to 18 s (bands at 320 k-points) on 16 vCPUs, summing to 57 s.", "BoltzTraP2, band interpolation and Boltzmann transport (18 atoms, 13 bands, 280 irreducible k-points): 9 s on 4 vCPUs (AMD EPYC).", "Together these used 18 vCPU-minutes."]}}